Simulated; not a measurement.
{"formula": "TiRhGe", "space_group": "Pnma", "property": "plasma frequency and Fermi velocity", "method": {"name": "r²SCAN", "program": "The DFT code and BoltzTraP2 26.3.1", "known_error": "In our tests on 28 metals, its plasma frequencies missed the measured ones by 13% in the median and were mostly too high, most of all in the magnets Fe and FeSn, at 1.7 and 2.6 times the measured."}, "notes": ["BoltzTraP2 interpolated the bands from 1304 irreducible k-points. The sums over the Fermi surface are at 300 K, without spin–orbit coupling. The plasma frequency is Drude's, unscreened. All electrons are taken to have one mean free path λ, which isn't calculated. Correlations that make electrons heavier are left out."], "caution": "The crystal's structure or ground state is in some doubt; see the notes after the results.", "structure": {"cell": {"a": 6.308, "b": 3.88, "c": 7.395}, "sites": [["Ti", "4c", 0.0292, 0.25, 0.1945], ["Rh", "4c", 0.1465, 0.25, 0.5665], ["Ge", "4c", 0.2544, 0.25, 0.8841]], "relaxed_in": "r²SCAN", "starting_structure": "a calculated one from the Alexandria database"}, "values": {"plasma_frequency_eV": 2.86, "rms_fermi_velocity_1e5_m_per_s": 2.49, "resistivity_times_mean_free_path_1e-16_ohm_m2": 15.5, "lowest_plasma_frequency_eV": 2.37, "highest_plasma_frequency_eV": 3.22, "resistivity_times_mean_free_path_along_best_axis_1e-16_ohm_m2": 12.6, "resistivity_times_mean_free_path_along_worst_axis_1e-16_ohm_m2": 22.5}, "ground_state": {"method": "r²SCAN", "program": "dft", "energy_above_hull_meV_per_atom": 13, "magnetic_order": "none"}, "notes_on_the_results": {"notes": ["The plasma frequency is 3.22 eV along c, 2.92 along b and 2.37 along a, with a root mean square of 2.86. On their own k-mesh, these sums have 0.76 states per eV and atom at the Fermi level.", "The resistivity times λ is 12.6 × 10⁻¹⁶ Ω m² along c, 14.5 along b and 22.5 along a, with a harmonic mean of 15.5.", "The remaining notes are on the crystal's structure and ground state.", "The crystal lies 13 meV per atom above another structure of this formula, one from the Materials Project in space group Ima2."]}, "run_times": {"this_property": ["r²SCAN single point with band energies, 8 runs (12 atoms, 240 k-points): from 10 s (bands at 320 k-points) to 37 s (bands at 495 k-points) on 16 vCPUs, summing to 2.7 min.", "BoltzTraP2, band interpolation and Boltzmann transport, 4 runs (12 atoms, 7 bands): from 3 s (84 irreducible k-points) to 10 s (1,304 irreducible k-points) on 4 vCPUs (AMD EPYC), summing to 20 s.", "Together these used 45 vCPU-minutes."]}}